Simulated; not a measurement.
{"material": "Si₀.₇₈₁₂₅Ge₀.₂₁₈₇₅/Si₀.₄₀₆₂₅Ge₀.₅₉₃₇₅ on Ge(001)", "family": "junctions of silicon, germanium and tin", "design": {"substrate": "Ge", "face": "001", "first": "Si0.78125Ge0.21875", "second": "Si0.40625Ge0.59375"}, "junction": "Si₀.₇₈₁₂₅Ge₀.₂₁₈₇₅/Si₀.₄₀₆₂₅Ge₀.₅₉₃₇₅ on Ge(001)", "substrate": "Ge", "face": "001", "method": "VASP. Each layer is strained to the substrate's lattice and relaxed in r²SCAN+rVV10. Its band edges are HSE06's, plus the shift that spin–orbit coupling gives the valence edge in r²SCAN. A superlattice of the two, relaxed in r²SCAN, lines them up. An alloy's conduction edge is the centre of its lowest unfolded valley. Its valence edge comes from the centre of its cell's three top levels, split again by the standard three-band formula, with its parents' calculated splitting under this strain and the cell's own strength of spin–orbit coupling.", "check_against_measurements": {"summary": "Against 19 measured junctions on (001), the barrier for holes missed by 0.10 eV on average, which passed narrowly. Most were measured by only one laboratory each, 17 have pure silicon as one side, and only three differ in tin, by up to 10%. The four barriers for electrons all join silicon to alloys with at most 35% germanium, so those in germanium-rich or tin alloys are unchecked, as are junctions of germanium with its tin alloys, the (110) face and the gaps.", "properties": {"barrier for holes": {"bar": "met", "least_change_taken_as_resolved": "0.2 eV"}, "barrier for electrons": {"bar": "missed, with only four measured junctions against the six needed, though those were 0.05 eV off on average", "least_change_taken_as_resolved": "0.2 eV"}}}, "limits": "The atoms are at rest and the interfaces abrupt. Each layer is taken as coherent and uniform, whether or not it could be grown so. This method's gaps are mostly too small, by up to about 0.3 eV in cubic III–V compounds, 0.5 in cubic II–VI ones and 0.9 in ZnO, so it can close a narrow gap that is really open. Against the centre of the top levels in cells of 256 atoms, in r²SCAN without spin–orbit coupling, an alloy's valence edge was mostly within 0.04 eV, but up to 0.12 too low in alloys of very unlike anions, whose highest, partly localised level lay up to 0.18 above it. The small cell also mixes the valleys, so the conduction edge can lie 0.3 eV above the cell's lowest level, and is then uncertain by about 0.1.", "definition": "A barrier is the step in energy that a carrier meets in passing from the first layer into the second, as the mean of the superlattice's two interfaces. For electrons it is the second layer's conduction edge less the first's, and for holes the first layer's valence edge less the second's.", "barriers_eV": {"HSE06": {"electrons": 0.347, "holes": -0.153}, "HSE06 with spin–orbit coupling": {"electrons": 0.347, "holes": -0.175}}, "alignment_as_calculated": "of type II, with electrons in the first layer and holes in the second, whose edges lie 0.36 eV apart, though its smaller barrier is near enough to zero for the method's error to change the type", "first_layer": {"material": "Si0.78125Ge0.21875", "cell": "one special quasirandom structure of 32 atoms", "unstrained_a_by_Vegards_law_A": 5.48, "mean_strain_in_plane_percent": 3.1, "strain_along_growth_axis_percent": -2.53, "mean_tensile_stress_in_plane_GPa": 5.1, "mean_bond_lengths_A": {"Ge–Ge": 2.465, "Si–Ge": 2.422, "Si–Si": 2.388}, "band_gap_eV": {"HSE06": 0.544, "HSE06 with spin–orbit coupling": 0.539}, "HSE06_valleys_above_conduction_edge_eV": {"Δ": [0.51, 0.51, 0.0], "X": [0.6, 0.6, 0.17], "L": [0.84, 0.84, 0.84, 0.85], "Γ": [2.17]}, "splitting_of_top_two_valence_bands_from_its_parents_under_this_strain_eV": 0.366, "small_cells_own_highest_level_above_the_valence_edge_eV": -0.005, "structure_before_relaxing": {"cell_A": [[7.99, 0.0, 0.0], [0.0, 7.99, 0.0], [0.0, 0.0, 10.65]], "symbols": ["Si", "Si", "Si", "Si", "Si", "Si", "Si", "Si", "Si", "Si", "Ge", "Si", "Si", "Si", "Ge", "Si", "Si", "Si", "Si", "Si", "Si", "Si", "Si", "Ge", "Ge", "Si", "Si", "Si", "Ge", "Ge", "Ge", "Si"], "positions_A": [[0.0, 0.0, 0.666], [1.998, 0.0, 1.997], [1.998, 1.998, 3.328], [0.0, 1.998, 4.659], [0.0, 0.0, 5.99], [1.998, 0.0, 7.322], [1.998, 1.998, 8.653], [0.0, 1.998, 9.984], [0.0, 3.995, 0.666], [1.998, 3.995, 1.997], [1.998, 5.993, 3.328], [0.0, 5.993, 4.659], [0.0, 3.995, 5.99], [1.998, 3.995, 7.322], [1.998, 5.993, 8.653], [0.0, 5.993, 9.984], [3.995, 0.0, 0.666], [5.993, 0.0, 1.997], [5.993, 1.998, 3.328], [3.995, 1.998, 4.659], [3.995, 0.0, 5.99], [5.993, 0.0, 7.322], [5.993, 1.998, 8.653], [3.995, 1.998, 9.984], [3.995, 3.995, 0.666], [5.993, 3.995, 1.997], [5.993, 5.993, 3.328], [3.995, 5.993, 4.659], [3.995, 3.995, 5.99], [5.993, 3.995, 7.322], [5.993, 5.993, 8.653], [3.995, 5.993, 9.984]]}, "structure_after_relaxing": {"cell_A": [[7.99, 0.0, 0.0], [0.0, 7.99, 0.0], [0.0, 0.0, 10.683]], "symbols": ["Si", "Si", "Si", "Si", "Si", "Si", "Si", "Si", "Si", "Si", "Ge", "Si", "Si", "Si", "Ge", "Si", "Si", "Si", "Si", "Si", "Si", "Si", "Si", "Ge", "Ge", "Si", "Si", "Si", "Ge", "Ge", "Ge", "Si"], "positions_A": [[0.001, 0.008, 0.679], [1.99, 0.024, 1.988], [1.992, 1.987, 3.33], [0.004, 1.99, 4.661], [-0.003, 0.008, 5.997], [1.989, 0.023, 7.312], [1.964, 1.99, 8.657], [-0.0, 1.988, 10.02], [-0.003, 3.985, 0.676], [1.97, 3.971, 2.013], [1.987, 6.004, 3.34], [-0.021, 6.0, 4.695], [0.021, 3.989, 5.979], [1.968, 3.974, 7.338], [1.989, 6.001, 8.68], [0.004, 6.0, 10.067], [3.994, -0.015, 0.697], [6.0, -0.001, 2.01], [6.0, 1.991, 3.337], [3.993, 1.97, 4.636], [3.998, 0.012, 6.001], [6.002, 0.027, 7.319], [6.025, 1.965, 8.679], [3.995, 1.968, 9.992], [3.999, 4.011, 0.694], [6.021, 3.995, 2.035], [6.003, 5.999, 3.347], [4.016, 6.02, 4.67], [3.972, 3.984, 5.983], [6.022, 3.969, 7.346], [6.0, 6.027, 8.703], [3.99, 6.021, 10.041]]}}, "second_layer": {"material": "Si0.40625Ge0.59375", "cell": "one special quasirandom structure of 32 atoms", "unstrained_a_by_Vegards_law_A": 5.561, "mean_strain_in_plane_percent": 1.6, "strain_along_growth_axis_percent": -1.36, "mean_tensile_stress_in_plane_GPa": 2.7, "mean_bond_lengths_A": {"Ge–Ge": 2.457, "Si–Ge": 2.413, "Si–Si": 2.381}, "band_gap_eV": {"HSE06": 0.738, "HSE06 with spin–orbit coupling": 0.71}, "HSE06_valleys_above_conduction_edge_eV": {"Δ": [0.3, 0.3, 0.0], "X": [0.41, 0.41, 0.14], "L": [0.37, 0.36, 0.38, 0.37], "Γ": [1.11]}, "splitting_of_top_two_valence_bands_from_its_parents_under_this_strain_eV": 0.171, "small_cells_own_highest_level_above_the_valence_edge_eV": -0.004, "structure_before_relaxing": {"cell_A": [[7.99, 0.0, 0.0], [0.0, 7.99, 0.0], [0.0, 0.0, 10.957]], "symbols": ["Si", "Si", "Ge", "Ge", "Ge", "Si", "Si", "Ge", "Ge", "Ge", "Ge", "Ge", "Ge", "Si", "Ge", "Ge", "Si", "Ge", "Si", "Ge", "Ge", "Si", "Ge", "Si", "Si", "Ge", "Ge", "Si", "Ge", "Ge", "Si", "Si"], "positions_A": [[0.0, 0.0, 0.685], [1.998, 0.0, 2.054], [1.998, 1.998, 3.424], [0.0, 1.998, 4.794], [0.0, 0.0, 6.163], [1.998, 0.0, 7.533], [1.998, 1.998, 8.903], [0.0, 1.998, 10.272], [0.0, 3.995, 0.685], [1.998, 3.995, 2.054], [1.998, 5.993, 3.424], [0.0, 5.993, 4.794], [0.0, 3.995, 6.163], [1.998, 3.995, 7.533], [1.998, 5.993, 8.903], [0.0, 5.993, 10.272], [3.995, 0.0, 0.685], [5.993, 0.0, 2.054], [5.993, 1.998, 3.424], [3.995, 1.998, 4.794], [3.995, 0.0, 6.163], [5.993, 0.0, 7.533], [5.993, 1.998, 8.903], [3.995, 1.998, 10.272], [3.995, 3.995, 0.685], [5.993, 3.995, 2.054], [5.993, 5.993, 3.424], [3.995, 5.993, 4.794], [3.995, 3.995, 6.163], [5.993, 3.995, 7.533], [5.993, 5.993, 8.903], [3.995, 5.993, 10.272]]}, "structure_after_relaxing": {"cell_A": [[7.99, 0.0, 0.0], [0.0, 7.99, 0.0], [0.0, 0.0, 10.971]], "symbols": ["Si", "Si", "Ge", "Ge", "Ge", "Si", "Si", "Ge", "Ge", "Ge", "Ge", "Ge", "Ge", "Si", "Ge", "Ge", "Si", "Ge", "Si", "Ge", "Ge", "Si", "Ge", "Si", "Si", "Ge", "Ge", "Si", "Ge", "Ge", "Si", "Si"], "positions_A": [[0.026, 0.0, 0.701], [2.009, -0.007, 2.002], [2.006, 1.963, 3.388], [-0.024, 1.987, 4.784], [-0.004, 0.004, 6.237], [2.015, 0.024, 7.569], [2.034, 1.993, 8.902], [0.036, 1.962, 10.272], [-0.004, 3.995, 0.674], [2.036, 4.004, 2.023], [2.033, 6.029, 3.411], [0.013, 6.001, 4.809], [0.027, 3.99, 6.205], [2.01, 3.97, 7.573], [2.029, 5.997, 8.908], [-0.023, 6.029, 10.279], [3.969, 0.005, 0.653], [5.981, 0.028, 2.024], [5.984, 1.993, 3.417], [4.019, 1.984, 4.788], [3.999, -0.025, 6.198], [5.975, -0.029, 7.577], [5.958, 1.963, 8.932], [3.962, 1.99, 10.295], [3.999, 3.992, 0.627], [5.953, 3.968, 2.047], [5.959, 5.998, 3.441], [3.984, 6.005, 4.811], [3.967, 4.018, 6.168], [5.979, 4.026, 7.582], [5.961, 6.028, 8.939], [4.015, 6.002, 10.301]]}}, "superlattice_before_relaxing": {"cell_A": [[7.99, 0.0, 0.0], [0.0, 7.99, 0.0], [0.0, 0.0, 32.48]], "symbols": ["Si", "Si", "Si", "Si", "Si", "Si", "Si", "Si", "Si", "Si", "Ge", "Si", "Si", "Si", "Ge", "Si", "Si", "Si", "Si", "Si", "Si", "Si", "Si", "Ge", "Ge", "Si", "Si", "Si", "Ge", "Ge", "Ge", "Si", "Si", "Si", "Si", "Si", "Si", "Si", "Ge", "Si", "Si", "Si", "Si", "Si", "Ge", "Si", "Si", "Si", "Si", "Si", "Ge", "Ge", "Ge", "Si", "Si", "Ge", "Ge", "Ge", "Ge", "Ge", "Ge", "Si", "Ge", "Ge", "Si", "Ge", "Si", "Ge", "Ge", "Si", "Ge", "Si", "Si", "Ge", "Ge", "Si", "Ge", "Ge", "Si", "Si", "Si", "Si", "Ge", "Ge", "Ge", "Ge", "Ge", "Ge", "Si", "Ge", "Si", "Ge", "Si", "Ge", "Ge", "Si"], "positions_A": [[0.001, 0.008, 0.679], [1.99, 0.024, 1.988], [1.992, 1.987, 3.33], [0.004, 1.99, 4.661], [7.988, 0.008, 5.997], [1.989, 0.023, 7.312], [1.964, 1.99, 8.657], [7.99, 1.988, 10.02], [7.987, 3.985, 0.676], [1.97, 3.971, 2.013], [1.987, 6.004, 3.34], [7.97, 6.0, 4.695], [0.021, 3.989, 5.979], [1.968, 3.974, 7.338], [1.989, 6.001, 8.68], [0.004, 6.0, 10.067], [3.994, 7.976, 0.697], [6.0, 7.99, 2.01], [6.0, 1.991, 3.337], [3.993, 1.97, 4.636], [3.998, 0.012, 6.001], [6.002, 0.027, 7.319], [6.025, 1.965, 8.679], [3.995, 1.968, 9.992], [3.999, 4.011, 0.694], [6.021, 3.995, 2.035], [6.003, 5.999, 3.347], [4.016, 6.02, 4.67], [3.972, 3.984, 5.983], [6.022, 3.969, 7.346], [6.0, 6.027, 8.703], [3.99, 6.021, 10.041], [0.001, 0.008, 11.362], [1.99, 0.024, 12.67], [1.992, 1.987, 14.012], [0.004, 1.99, 15.343], [7.987, 3.985, 11.358], [1.97, 3.971, 12.695], [1.987, 6.004, 14.022], [7.97, 6.0, 15.377], [3.994, 7.976, 11.38], [6.0, 7.99, 12.692], [6.0, 1.991, 14.019], [3.993, 1.97, 15.318], [3.999, 4.011, 11.376], [6.021, 3.995, 12.717], [6.003, 5.999, 14.03], [4.016, 6.02, 15.353], [0.026, 0.0, 16.725], [2.009, 7.983, 18.026], [2.006, 1.963, 19.412], [7.967, 1.987, 20.807], [7.987, 0.004, 22.261], [2.015, 0.024, 23.592], [2.034, 1.993, 24.926], [0.036, 1.962, 26.296], [7.986, 3.995, 16.698], [2.036, 4.004, 18.047], [2.033, 6.029, 19.435], [0.013, 6.001, 20.833], [0.027, 3.99, 22.229], [2.01, 3.97, 23.597], [2.029, 5.997, 24.932], [7.967, 6.029, 26.303], [3.969, 0.005, 16.677], [5.981, 0.028, 18.048], [5.984, 1.993, 19.441], [4.019, 1.984, 20.812], [3.999, 7.966, 22.222], [5.975, 7.961, 23.601], [5.958, 1.963, 24.956], [3.962, 1.99, 26.319], [3.999, 3.992, 16.65], [5.953, 3.968, 18.071], [5.959, 5.998, 19.465], [3.984, 6.005, 20.835], [3.967, 4.018, 22.192], [5.979, 4.026, 23.606], [5.961, 6.028, 24.962], [4.015, 6.002, 26.325], [0.026, 0.0, 27.696], [2.009, 7.983, 28.997], [2.006, 1.963, 30.383], [7.967, 1.987, 31.779], [7.986, 3.995, 27.669], [2.036, 4.004, 29.018], [2.033, 6.029, 30.406], [0.013, 6.001, 31.804], [3.969, 0.005, 27.648], [5.981, 0.028, 29.019], [5.984, 1.993, 30.412], [4.019, 1.984, 31.783], [3.999, 3.992, 27.622], [5.953, 3.968, 29.042], [5.959, 5.998, 30.436], [3.984, 6.005, 31.806]]}, "superlattice_after_relaxing": {"cell_A": [[7.99, 0.0, 0.0], [0.0, 7.99, 0.0], [0.0, 0.0, 32.48]], "symbols": ["Si", "Si", "Si", "Si", "Si", "Si", "Si", "Si", "Si", "Si", "Ge", "Si", "Si", "Si", "Ge", "Si", "Si", "Si", "Si", "Si", "Si", "Si", "Si", "Ge", "Ge", "Si", "Si", "Si", "Ge", "Ge", "Ge", "Si", "Si", "Si", "Si", "Si", "Si", "Si", "Ge", "Si", "Si", "Si", "Si", "Si", "Ge", "Si", "Si", "Si", "Si", "Si", "Ge", "Ge", "Ge", "Si", "Si", "Ge", "Ge", "Ge", "Ge", "Ge", "Ge", "Si", "Ge", "Ge", "Si", "Ge", "Si", "Ge", "Ge", "Si", "Ge", "Si", "Si", "Ge", "Ge", "Si", "Ge", "Ge", "Si", "Si", "Si", "Si", "Ge", "Ge", "Ge", "Ge", "Ge", "Ge", "Si", "Ge", "Si", "Ge", "Si", "Ge", "Ge", "Si"], "positions_A": [[-0.011, 0.008, 0.686], [1.993, 0.026, 1.974], [1.994, 1.985, 3.325], [0.005, 1.991, 4.656], [7.988, 0.009, 5.995], [1.988, 0.024, 7.313], [1.962, 1.99, 8.657], [7.99, 1.986, 10.024], [7.987, 3.989, 0.694], [1.976, 3.971, 2.01], [1.989, 6.007, 3.334], [7.972, 6.0, 4.694], [0.024, 3.988, 5.976], [1.966, 3.973, 7.34], [1.986, 6.001, 8.682], [0.004, 6.002, 10.073], [4.007, 7.973, 0.692], [5.999, 7.986, 2.02], [5.998, 1.993, 3.337], [3.992, 1.968, 4.637], [3.998, 0.013, 6.004], [6.003, 0.027, 7.319], [6.027, 1.964, 8.68], [3.993, 1.968, 9.99], [4.0, 4.017, 0.678], [6.015, 4.001, 2.036], [6.002, 5.998, 3.355], [4.014, 6.021, 4.674], [3.97, 3.983, 5.984], [6.025, 3.968, 7.345], [6.002, 6.028, 8.706], [3.989, 6.019, 10.042], [0.003, 0.009, 11.372], [1.999, 0.024, 12.681], [1.996, 1.991, 14.021], [0.001, 1.961, 15.337], [7.986, 3.984, 11.359], [1.967, 3.969, 12.697], [1.991, 5.997, 14.03], [7.96, 6.027, 15.363], [3.991, 7.976, 11.374], [5.99, 7.991, 12.687], [5.994, 1.983, 14.023], [3.994, 1.994, 15.341], [3.999, 4.01, 11.381], [6.024, 3.992, 12.723], [5.998, 6.005, 14.023], [4.024, 5.994, 15.367], [0.013, 0.002, 16.694], [2.003, 7.988, 18.003], [2.002, 1.96, 19.403], [7.968, 1.985, 20.809], [7.988, 0.002, 22.26], [2.015, 0.024, 23.594], [2.035, 1.994, 24.927], [0.038, 1.965, 26.298], [7.978, 3.99, 16.666], [2.028, 3.997, 18.032], [2.029, 6.03, 19.415], [0.017, 6.0, 20.83], [0.029, 3.989, 22.228], [2.012, 3.969, 23.596], [2.029, 5.996, 24.932], [7.969, 6.028, 26.304], [3.981, 0.006, 16.675], [5.986, 0.026, 18.05], [5.988, 1.991, 19.439], [4.017, 1.982, 20.805], [3.997, 7.964, 22.219], [5.975, 7.96, 23.6], [5.957, 1.963, 24.957], [3.961, 1.99, 26.321], [4.006, 3.986, 16.66], [5.961, 3.967, 18.071], [5.963, 5.996, 19.464], [3.98, 6.004, 20.824], [3.965, 4.017, 22.186], [5.979, 4.026, 23.603], [5.961, 6.027, 24.964], [4.014, 6.003, 26.325], [0.03, 0.0, 27.693], [2.006, 7.982, 29.007], [2.006, 1.966, 30.39], [7.961, 1.997, 31.788], [7.988, 3.997, 27.675], [2.041, 4.008, 29.027], [2.032, 6.03, 30.425], [0.001, 5.995, 31.821], [3.966, 0.004, 27.652], [5.986, 0.03, 29.013], [5.986, 1.99, 30.407], [4.026, 1.962, 31.789], [3.998, 3.993, 27.623], [5.95, 3.969, 29.044], [5.961, 6.004, 30.431], [3.997, 6.031, 31.819]]}, "run_times": ["r²SCAN+rVV10 relaxation of a strained layer in VASP, 2 runs (32 atoms): 1,045 to 1,240 s each on 16 vCPUs (AMD EPYC).", "r²SCAN and HSE06 levels of a strained layer in VASP, 2 runs (32 atoms): 978 to 2,267 s each on 16 vCPUs (AMD EPYC).", "r²SCAN levels of a strained layer, without and with spin–orbit coupling, in VASP, 2 runs (32 atoms): 483 to 754 s each on 16 vCPUs (AMD EPYC).", "r²SCAN relaxation of the superlattice in VASP (96 atoms): 661 s on 60 vCPUs (AMD EPYC)."]}